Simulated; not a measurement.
{"formula": "CuMnRuO6", "space_group": "C2/c", "property": "altermagnetism and spin splitting", "method": {"name": "r²SCAN+U (U = 3 eV on Cu and 1.7 eV on Mn)", "program": "dft", "known_error": "Its classing of a given order agreed with a second analysis for all 137 antiferromagnets in our tests, so it is as sure as the calculated order and structure."}, "notes": ["These values belong to the calculated collinear order, which may well not be the real one, and another order would have others.", "The remaining notes are on the crystal's structure and ground state.", "r²SCAN+U can choose the wrong magnetic order, or give one to a crystal that really has none.", "With a U, an order of the d orbitals can distort a crystal far more than it really does."], "caution": "The crystal's structure or ground state is in some doubt; see the notes after the results.", "structure": {"cell": {"a": 4.84, "b": 8.704, "c": 8.725, "beta": 90.97}, "sites": [["Cu", "4a", 0, 0, 0], ["Mn", "4e", 0, 0.3563, 0.25], ["Ru", "4e", 0, 0.6828, 0.25], ["O", "8f", 0.1532, 0.4839, 0.8684], ["O", "8f", 0.1808, 0.1563, 0.87], ["O", "8f", 0.1806, 0.2023, 0.3642]], "relaxed_in": "r²SCAN+U (U = 3 eV on Cu and 1.7 eV on Mn)", "starting_structure": "a calculated one from the Alexandria database"}, "values": {"is_altermagnet": false, "largest_spin_moment_within_a_sphere_μB": 2.5, "best_other_order_less_best_altermagnet_meV_per_magnetic_atom": -26}, "ground_state": {"method": "r²SCAN+U", "program": "dft", "energy_above_hull_meV_per_atom": 67, "magnetic_order": "antiferromagnetic", "kind_of_order_is_decided_in_this_method": false}, "notes_on_the_results": {"notes": ["In the calculated order, spins are opposed in 2/3 of the Mn–Ru pairs at 2.85 Å and in all of the Cu–Mn pairs at 3.46 Å. The real crystal's pattern can be another.", "It isn't an altermagnet, since a translation takes one spin's atoms to the other's, which makes the two spins' bands the same at every k-point. Of the orders that were searched, the best altermagnet lies 26 meV per Cu or Mn or Ru atom higher. That compares the best order of each sort on the structure and k-points of the search's rougher runs, and so leaves out what each gains by relaxing.", "The remaining notes are on the crystal's structure and ground state.", "The crystal's relaxation began in space group P-31c with 18 atoms in the primitive cell, and didn't keep that symmetry.", "The magnetic order is undecided, since the lowest states are too close to rank with confidence.", "The crystal comes out as a metal with its U, which suits insulators: a U favours moments, and an order of charges or orbitals that would open a gap can be missed.", "The ground state leaves out spin–orbit coupling, which is strong on Ru, and can change or remove the moments, and with them the order and any gap."]}}